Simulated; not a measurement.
{"property": "adsorption energy", "adsorbate": "BF3", "adsorbate_name": "boron trifluoride", "adsorbate_formula": "BF3", "surface": "bare Ru(0001)", "series": ["Adsorption of compounds of B on bare Ru(0001), changing the ligands", "Adsorption of the compounds MF3 on bare Ru(0001), changing the central atom M", "Adsorption of BF3 on the close-packed faces of bare metals, changing the metal", "Adsorption of BF3 on the metals, nitrides and oxides that meet in selective deposition, changing the surface", "Adsorption of BF3 on Ru(0001), changing how the surface is ended"], "definition": "The energy of the slab with one adsorbate, less those of the relaxed clean slab and the free adsorbate, so that a negative one means binding. It has no zero-point, thermal or spin–orbit term.", "method": "Plane-wave PAW DFT, with a dipole correction and Gaussian smearing of 0.2 eV, extrapolated to none. r²SCAN+rVV10 relaxed the slabs at a cutoff of 570 eV with a shifted 2×2 mesh, and their energies are single points with a shifted 3×3 mesh. rev-vdW-DF2 and vdW-DF2 each relaxed the lowest structure and its references again, with no search of its own (so a looser form may be lower in it) and with the slab scaled to its own lattice, at 510 eV (570 for vdW-DF2). The free adsorbate is in a box, at Γ with 0.01 eV of smearing. The DFT code's cutoffs are the middle of a smooth edge, and its single points have its search for lower electronic states. The slab's runs have no spin.", "slab": "The slab was cut from the bulk crystal, with 4 atomic layers. The lowest 2 are held at the bulk's places. Its cell has 64 Ru, and one adsorbate on one side, which is 0.99 per nm².", "search": "The learned potential PET-MAD with D3 and another learned potential proposed poses from 208 starts and 48 further moves. DFT took a few steps in 10 trials, and went on to relax 4. The search was for the whole molecule, and didn't look for its reactions, whose products may lie much lower. Starts were put in contact, so a barrier may lie between the gas and a structure here.", "known_errors": "Against 16 measured energies of NH₃ and small organic molecules on Cu, Ag, Au and Pt, r²SCAN+rVV10 failed our check. It missed them by 0.22 eV on average (31% of their mean), always binding too strongly, and changes between like cases by 0.22 eV (42%). The other methods' errors in the energies were 11% in rev-vdW-DF2, 34% in vdW-DF2 and 55% in RPBE (4 cases). None of those adsorbates had B or F. Against the RPA on its own structures, on Cu, Ru, Mo and TiN, r²SCAN+rVV10 bound molecules more strongly by 0.42 eV on average (44%, in 38 cases), and atoms and radicals by 0.45 eV (12%, in 17). rev-vdW-DF2 did so by 21% and 13%. In 70 random cases, two searches that were at least as thorough as this one differed by over 0.05 eV in five (by up to 1.2 eV, or about 50%), and in a sixth only one of them found a minimum with the molecule whole. So a lower structure is missed in a few per cent or more. In 25 cases, 1.3 to 2 times the area moved the energy by 0.02 eV on average (1%), and 0.19 at most. On ten metallic faces two more held layers moved CO's and O's energies by 0.06 eV on average (2%), and by 0.13 at most.", "adsorption_energy_eV": {"r²SCAN+rVV10": -0.36, "rev-vdW-DF2": -0.08, "vdW-DF2": -0.2}, "agreement": "The 3 functionals agree on the sign. They span 0.28 eV, or 78% of r²SCAN+rVV10's value.", "in_r²SCAN+rVV10": {"geometry": {"about": "A bond here is a distance within 0.4 Å of the sum of two covalent radii, or 0.3 Å with H.", "binding": "Its B is bonded to 3 Ru of the surface; 3 of its F are each bonded to 1 Ru of the surface.", "bonds_to_the_surface": {"adsorbate B (which had bonds to 3 F) to surface Ru": {"ang": [2.58, 2.58, 2.58], "bond_index_ICOBI": [0.2, 0.2, 0.2]}, "adsorbate F (which had bonds to 1 B) to surface Ru": {"ang": [2.39, 2.39, 2.39], "bond_index_ICOBI": [0.09, 0.08, 0.08]}}, "height_of_its_lowest_B_over_the_outermost_Ru_ang": 2.05, "its_most_changed_bonds_free_and_adsorbed_ang": {"B–F": [[1.311, 1.375], [1.311, 1.374], [1.311, 1.374]]}, "angles_free_and_adsorbed_deg": {"at its bonded B": [[120.0, 120.0, 120.0], [113.6, 113.6, 113.7]]}, "largest_move_in_the_slab_but_for_H_ang": {"Ru": 0.05}, "shortest_distance_to_its_periodic_images_ang": 8.49}, "parts_of_the_energy_eV": {"straining_the_slab": 0.06, "straining_the_adsorbate": 1.12, "joining_the_two_in_those_shapes": -1.54}, "rVV10's_term_within_the_whole_eV": -0.3, "bader_charges_e": {"net_on_the_adsorbate's_atoms": -0.44, "at_its_closest_bonds_before_and_after": {"adsorbate B (which had bonds to 3 F)": [2.51, 2.11], "adsorbate F (which had bonds to 1 B)": [-0.84, -0.85], "surface Ru": [-0.06, 0.04]}}, "dipole_of_the_free_adsorbate_debye": 0.0, "work_function_clean_and_covered_eV": [5.15, 5.21], "d_band_centre_of_the_clean_site_from_the_fermi_level_eV": {"Ru": -1.59}, "vibrations": {"about": "Harmonic and unscaled. The slab is fixed but for atoms bonded to the adsorbate (unless 6.5 or more times as heavy as their partner), so some modes are partly the slab's. The zero-point change is with all of it fixed. The adsorbed list has only modes with over 12% of their kinetic energy on the adsorbate. Modes against the surface are rough, and those under 100 cm⁻¹ aren't listed.", "free_per_cm": [1465, 1461, 886, 684, 477, 476], "adsorbed_per_cm": [1136, 1134, 756, 548, 413, 413, 196, 192, 191, 124, 121, 120], "change_of_zero_point_energy_on_adsorption_eV": -0.02}, "other_relaxed_structures": [{"binding": "No atom of it is within bonding distance of the surface, and it has no ordinary hydrogen bond.", "energy_from_the_same_zero_eV": -0.34}], "structure": {"about": "In Å, from the slab's nearest atom, with z along the outward normal.", "cell_ang": [[10.788, 0.0, 0.0], [-5.394, 9.343, 0.0], [0.0, 0.0, 23.0]], "adsorbate": ["B -1.39 0.80 2.02", "F -0.24 0.13 2.37", "F -2.54 0.14 2.38", "F -1.38 2.13 2.38"], "nearest_atoms_of_the_slab": ["Ru 0.00 0.00 0.00", "Ru -1.38 2.40 0.00", "Ru -2.77 0.00 0.00", "Ru -4.11 2.37 -0.04", "Ru -1.38 -2.35 -0.04", "Ru 1.34 2.37 -0.04", "Ru 1.32 -2.32 -0.04", "Ru -5.43 0.02 -0.04", "Ru 2.67 0.02 -0.04", "Ru -0.03 4.70 -0.04", "Ru -2.73 4.70 -0.04", "Ru -4.08 -2.32 -0.04"]}}, "as_the_other_functionals_relaxed_it": {"rev-vdW-DF2": {"lattice_longer_by_percent": 0.5, "binding": "Its B is bonded to 3 Ru of the surface, in a hollow with an atom of the next layer beneath it.", "bond_from_its_B_to_Ru_ang": 2.67}, "vdW-DF2": {"lattice_longer_by_percent": 3.6, "binding": "No atom of it is within bonding distance of the surface, and it has no ordinary hydrogen bond.", "distance_from_its_F_to_Ru_ang": 3.55}}, "orbital_levels_from_the_vacuum_eV": {"about": "An empty level within 1.2 eV of the vacuum is left out.", "r²SCAN+rVV10": {"free_adsorbate": {"highest_filled": -10.54}}}, "runs_below": "They are those on the slab with its adsorbate, and any that ran out of memory. The references' had like inputs, and are left out with their warnings. The first steps were stopped after six on purpose, which the DFT code can call a failure.", "run_times": ["relaxations with a learned potential, and not DFT (68 atoms): 18 s on one shared H100.", "search for poses with the learned potential PET-MAD-S 1.6.0 and D3 (68 atoms): 1,108 s on 16 vCPUs (AMD EPYC).", "r²SCAN+rVV10 first steps from several poses in the DFT code, 3 runs (68 atoms): 246 to 736 s each on 8 vCPUs (AMD EPYC).", "r²SCAN+rVV10 relaxation (68 atoms): 158 s on 8 vCPUs (AMD EPYC).", "r²SCAN+rVV10 forces at displaced structures, for vibrations, in the DFT code (68 atoms): 3,370 s on 8 vCPUs (AMD EPYC).", "r²SCAN+rVV10 single point, 3 runs (68 atoms): 421 to 858 s each on 8 vCPUs (AMD EPYC).", "rev-vdW-DF2 relaxation (68 atoms): 94 s on 8 vCPUs (AMD EPYC).", "rev-vdW-DF2 single point (68 atoms): 65 s on 8 vCPUs (AMD EPYC).", "vdW-DF2 relaxation (68 atoms): 419 s on 8 vCPUs (AMD EPYC).", "vdW-DF2 single point (68 atoms): 86 s on 8 vCPUs (AMD EPYC)."]}